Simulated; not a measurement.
{"material": "amorphous Ge₂₀Se₇₁S₉", "nominal_atomic_percent": {"Ge": 20.0, "S": 9.0, "Se": 71.0}, "how_its_cells_were_made": "A learned potential (a NEP) cooled 6 melts of about 100 atoms (starting temperature 1200 K) at 0.7 K/ps, under 0.3 GPa, and another, PET-MAD, annealed them. VASP, in r²SCAN+rVV10 without spin, then relaxed each glass's atoms and volume at 0 K. The melts were cooled under a load, which was chosen to bring six trial glasses near their measured densities. So fast a quench leaves more disorder than a real glass has, and the composition may really crystallise or unmix.", "cell": "Number 1 of 6. One cell's values scatter about the glass's.", "atoms_in_the_cell": {"Ge": 20, "S": 9, "Se": 71}, "structure": {"method": "A learned potential's quench, last relaxed in r²SCAN+rVV10 by our DFT code.", "cubic_cell_side_angstrom": 14.429, "positions_angstrom": {"Ge": [[4.4, 12.91, 11.98], [0.47, 4.48, 4.0], [7.96, 8.4, 1.51], [9.82, 10.25, 6.06], [0.44, 5.93, 12.54], [0.69, 3.32, 10.28], [0.87, 0.0, 9.55], [9.39, 13.75, 4.98], [8.45, 12.54, 8.26], [13.18, 9.37, 7.09], [9.46, 1.49, 7.84], [6.81, 5.55, 0.16], [8.76, 4.31, 7.12], [7.31, 0.14, 12.96], [0.9, 1.49, 4.0], [3.29, 13.18, 0.7], [6.05, 10.21, 7.3], [4.22, 7.68, 9.62], [0.1, 12.83, 2.22], [5.84, 5.76, 11.28]], "S": [[3.11, 11.77, 13.41], [0.64, 3.0, 2.34], [7.67, 7.48, 13.91], [5.79, 8.01, 11.15], [14.12, 0.13, 7.67], [4.62, 8.48, 7.56], [7.61, 6.85, 3.08], [3.83, 12.25, 9.89], [10.17, 11.13, 8.07]], "Se": [[9.65, 14.09, 12.99], [7.58, 6.24, 7.83], [13.63, 14.24, 3.91], [11.81, 4.71, 13.7], [11.76, 3.88, 5.02], [10.1, 1.88, 2.74], [6.23, 1.32, 11.16], [7.39, 2.35, 7.12], [12.97, 2.34, 10.59], [14.35, 9.88, 0.39], [1.88, 7.89, 12.5], [2.49, 11.37, 6.47], [6.33, 1.11, 0.53], [9.57, 4.68, 4.86], [3.01, 0.35, 4.29], [10.33, 5.23, 1.13], [4.98, 4.82, 13.28], [9.84, 10.46, 12.52], [4.19, 1.69, 5.75], [3.03, 5.67, 6.14], [11.34, 8.44, 5.81], [13.67, 5.93, 0.19], [2.27, 6.06, 3.97], [1.29, 8.25, 1.48], [10.44, 11.74, 4.31], [4.25, 5.3, 9.57], [13.84, 0.33, 11.38], [5.45, 13.69, 1.62], [0.48, 2.96, 5.82], [12.7, 12.91, 8.0], [13.19, 5.9, 10.86], [12.34, 8.79, 9.23], [1.92, 0.65, 0.25], [7.45, 13.35, 6.29], [12.96, 5.8, 4.19], [2.07, 8.54, 10.25], [1.63, 12.24, 10.11], [5.75, 5.98, 2.24], [5.13, 3.28, 4.23], [2.25, 1.91, 9.19], [4.15, 0.86, 12.19], [3.54, 8.45, 0.99], [10.49, 3.53, 8.56], [8.09, 4.9, 11.14], [10.86, 0.87, 6.03], [6.62, 12.33, 12.59], [1.66, 9.58, 5.16], [1.65, 3.89, 12.38], [9.29, 6.85, 11.01], [6.53, 10.34, 1.64], [13.75, 11.53, 6.36], [8.49, 3.92, 0.65], [7.65, 9.36, 5.7], [13.2, 10.85, 2.18], [2.32, 12.05, 2.55], [6.82, 11.19, 9.33], [5.28, 5.07, 5.67], [11.74, 11.54, 11.61], [9.33, 14.31, 9.6], [8.48, 0.21, 3.0], [9.52, 7.22, 8.6], [4.73, 11.63, 5.86], [13.31, 9.88, 11.07], [14.41, 13.78, 0.05], [11.69, 1.01, 1.28], [9.77, 11.04, 0.37], [4.73, 9.5, 2.84], [10.24, 9.07, 1.6], [0.21, 5.31, 9.08], [10.9, 1.58, 13.57], [0.76, 8.12, 6.77]]}}, "density": {"method": "The volume that VASP's r²SCAN+rVV10 gave after the learned potential's quench.", "known_error": "It was about 4% under the measured density in 32 chalcogenide glasses and films.", "g_per_cm3": 4.06}, "thermal_conductivity": {"method": "Calculated by the harmonic theory of Allen and Feldman, in r²SCAN+rVV10 without spin, by our plane-wave PAW DFT code. That relaxed the cell's atoms again at its volume, to 0.003 eV/Å, and found its force constants by perturbation theory, at 300 eV and Γ. They were interpolated to 4×4×4 wavevectors, with the long-ranged forces of the Born charges. A mode's diffusivity sums its couplings to the others by the heat flux, and we gave that sum's delta function a Gaussian's standard deviation of 0.4 meV, which is four spacings of the lower half of the modes. The modes have Bose–Einstein statistics, and the structure is frozen at every temperature. Anharmonicity, the long free paths of sound waves, any electrons' heat and a film's interfaces are left out.", "known_error": "It usually reads low, and it failed its check on changes. For about 35 chalcogenide glasses and films at room temperature, it gave a median of about 0.75 of the measured value, and 0.6 to 1.15 for eight in ten. Most bulk selenides read about 0.7, as did Ge₂Sb₂Te₅, the best-measured film, while one laboratory's films and two Te-rich glasses mostly read high. It followed the changes among bulk Ge–Ga–Se glasses, but among like tellurides it did worse than assuming none. Other temperatures are unchecked, and many such glasses soften or crystallise below 600 K.", "at_300_k_w_per_m_k": 0.135, "along_x_y_and_z_at_300_k_w_per_m_k": [0.171, 0.126, 0.108], "by_temperature_w_per_m_k": {"100 K": 0.124, "150 K": 0.13, "200 K": 0.133, "250 K": 0.134, "300 K": 0.135, "400 K": 0.136, "500 K": 0.136, "600 K": 0.137}}, "dielectric_response": {"method": "Perturbation theory in r²SCAN+rVV10 by our DFT code, on one shifted k-point, with the ions' part from the harmonic modes at Γ. One soft mode can dominate that part in a cell.", "known_error": "These weren't checked against measurements, and defect levels in a quenched cell's gap can inflate them. In 99 chalcogenide cells the electronic constant was a median 6% above that of a method in VASP, and the static one 9%.", "electronic_dielectric_constant": 6.38, "static_dielectric_constant": 7.88, "mean_born_charges_e": {"Ge": 2.34, "S": -1.2, "Se": -0.51}}, "run_times": ["r²SCAN+rVV10 relaxation, perturbation theory with a field and Allen–Feldman sums in our DFT code (100 atoms): 977 s on 16 vCPUs (AMD EPYC)."]}